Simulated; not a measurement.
{"formula": "MgSiN2", "space_group": "I-42d", "property": "infrared spectrum", "method": {"name": "r²SCAN, from the harmonic vibrations at Γ and the Born charges", "program": "dft", "known_error": "In our tests of r²SCAN on 200 measured infrared and Raman lines of 41 crystals, half of the frequencies were within 1.6% and nine in ten within 7%, soft ones worst, but no intensity was compared with a measurement."}, "notes": ["By symmetry, the optical modes are A1 + 3B1, seen in Raman spectra alone; 3B2 + 6E, seen in both Raman and infrared spectra; and 2A2, seen in neither.", "Only a few kinds of bond are examined in naming a mode's motion, so it may also stretch others.", "The lines are at their harmonic, transverse frequencies. Stability away from Γ wasn't calculated. Intensities are areas, averaged over directions and for a mole of the formula as it's written. A relative one has the largest as 100, and is null where symmetry forbids the line. Brackets give the direction of the field that is absorbed. Only the main shares of the kinetic energy are given.", "The remaining notes are on the crystal's structure and ground state.", "The gap in r²SCAN is typically 20 to 30% too narrow, by our tests."], "caution": "Some of these results are doubtful; see the notes after them.", "structure": {"cell": {"a": 4.592, "c": 8.012}, "sites": [["Mg", "4a", 0, 0, 0], ["Si", "4b", 0, 0, 0.5], ["N", "8d", 0.3126, 0.25, 0.125]], "relaxed_in": "r²SCAN", "starting_structure": "a calculated one from the Materials Project"}, "values": {"infrared_active_lines": 9, "strongest_line_cm-1": 738, "its_intensity_km_per_mol": 1204, "total_intensity_km_per_mol": 4303, "highest_polar_longitudinal_frequency_cm-1": 1014, "lines": [{"frequency_cm-1": 301, "symmetry": "B2 (∥ c)", "relative_intensity": 13, "raman_active": true, "kinetic_energy": "Mg 68%, Si 21%"}, {"frequency_cm-1": 328, "symmetry": "B1", "relative_intensity": null, "raman_active": true, "kinetic_energy": "Mg 93%"}, {"frequency_cm-1": 331, "symmetry": "E (⊥ c)", "relative_intensity": 0, "raman_active": true, "kinetic_energy": "Mg 74%, N 23%"}, {"frequency_cm-1": 395, "symmetry": "E (⊥ c)", "relative_intensity": 17, "raman_active": true, "kinetic_energy": "Mg 64%, Si 25%"}, {"frequency_cm-1": 484, "symmetry": "E (⊥ c)", "relative_intensity": 4, "raman_active": true, "kinetic_energy": "N 70%, Mg 26%"}, {"frequency_cm-1": 520, "symmetry": "E (⊥ c)", "relative_intensity": 25, "raman_active": true, "kinetic_energy": "Si 68%, N 27%"}, {"frequency_cm-1": 551, "symmetry": "A2", "relative_intensity": null, "raman_active": false, "kinetic_energy": "N 100%"}, {"frequency_cm-1": 570, "symmetry": "B2 (∥ c)", "relative_intensity": 55, "raman_active": true, "kinetic_energy": "N 73%, Si 25%"}, {"frequency_cm-1": 593, "symmetry": "B1", "relative_intensity": null, "raman_active": true, "kinetic_energy": "Si 71%, N 22%"}, {"frequency_cm-1": 631, "symmetry": "A1", "relative_intensity": null, "raman_active": true, "kinetic_energy": "N 100%"}, {"frequency_cm-1": 727, "symmetry": "B1", "relative_intensity": null, "raman_active": true, "kinetic_energy": "N 75%, Si 25%", "motion": "stretches Si–N"}, {"frequency_cm-1": 738, "symmetry": "E (⊥ c)", "relative_intensity": 100, "raman_active": true, "kinetic_energy": "N 53%, Si 47%", "motion": "stretches Si–N"}, {"frequency_cm-1": 859, "symmetry": "E (⊥ c)", "relative_intensity": 83, "raman_active": true, "kinetic_energy": "N 82%, Si 18%", "motion": "stretches Si–N"}, {"frequency_cm-1": 859, "symmetry": "B2 (∥ c)", "relative_intensity": 61, "raman_active": true, "kinetic_energy": "N 81%, Si 19%", "motion": "stretches Si–N"}, {"frequency_cm-1": 887, "symmetry": "A2", "relative_intensity": null, "raman_active": false, "kinetic_energy": "N 100%", "motion": "stretches Si–N"}]}, "ground_state": {"method": "r²SCAN", "program": "dft", "energy_above_hull_meV_per_atom": 33, "magnetic_order": "none"}, "notes_on_the_results": {"notes": ["The second strongest line, at 859 cm⁻¹, is 83% as strong as the strongest, so a small error could make them change places.", "The Born charges, as means over directions and each element's atoms, are 2.00 for Mg, 3.08 for Si and −2.54 for N. A line's dipole needn't follow from the mean Born charges, since their principal values run from −3.33 to −2.01 for N.", "The remaining notes are on the crystal's structure and ground state.", "The crystal lies 33 meV per atom above another structure of this formula, one from the Materials Project in space group Pna2_1."]}, "run_times": {"this_property": ["r²SCAN DFPT Γ-point phonons, permittivity and Born charges with their ground state (8 atoms, 5×5×5 k-mesh, further k-points of its own for the field's response): 24 s on 4 vCPUs (AMD EPYC)."]}}